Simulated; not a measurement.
{"formula": "Sr2Ca2P2O", "space_group": "I4/mmm", "property": "lattice thermal conductivity", "of": {"temperature_K": 600}, "method": {"name": "the phonons' Boltzmann equation with three-phonon, four-phonon and isotope scattering, and wave-like tunnelling between branches, on forces from r²SCAN", "program": "The DFT code, phono3py 4.13 and FourPhonon 1.3, with our own scripts for the force constants", "known_error": "In our test of r²SCAN near 300 K on 7 crystals with such strongly damped phonons, it was typically a factor of 1.4 from the measured value, and mostly too low."}, "notes": ["The crystal is taken as perfectly ordered, and any mixing of its elements on one kind of site, as in a solid solution, would usually lower the conductivity, and greatly if their masses differ widely.", "The conductivity is a mean over directions, for the perfect lattice as it is at 0 K, whether or not that survives to this temperature.", "The force constants were fitted to the forces in 98 randomly displaced supercells, with Born charges found by perturbation theory with r²SCAN.", "The strongest bonds set the cubic forces' share, which says little of a loosely held atom.", "The carriers' medians are weighted by the heat that each mode carries, and that of the free path needn't be the product of the other two. These medians follow whichever modes still carry the heat, so more scattering can raise them.", "Branches are counted from the lowest at each wavevector.", "The phonons' mesh has 2,250 wavevectors, and a listed mode's share of the heat is that of all its equivalent wavevectors together. The modes nearest Γ also stand for the longer waves that the mesh misses, so their shares, and those of the lowest frequencies, depend on the mesh.", "Tunnelling between branches is in the conductivity, and is left out of the shares of the heat and of the medians.", "The grains' walls are taken to scatter every phonon. The values by axis within one grain have the bulk crystal's tunnelling.", "Wavevectors q are in the reciprocal axes of the conventional cell.", "The remaining notes are on the crystal's structure and ground state.", "The gap in r²SCAN is typically 20 to 30% too narrow, by our tests."], "caution": "Some of these results are doubtful; see the notes after them.", "values": {"conductivity_W_per_m_K": 2.1, "conductivity_by_axis_W_per_m_K": {"a": 2.2, "b": 2.2, "c": 1.8}, "isotopically_pure_conductivity_W_per_m_K": 2.1, "conductivity_in_100_nm_grains_W_per_m_K": 1.6, "conductivity_by_axis_within_one_100_nm_grain_W_per_m_K": {"a": 1.8, "b": 1.8, "c": 1.3}, "frequency_below_which_heat_is_carried_in_100_nm_grains_cm-1": {"50%": 73, "90%": 306}, "percent_of_heat_by_the_lowest_three_branches_in_100_nm_grains": 57, "lattice_thermal_diffusivity_mm2_per_s": 1.2, "isochoric_heat_capacity_MJ_per_m3_K": 1.72, "heat_carriers": {"median_free_path_nm": 19, "median_speed_km_per_s": 3.3, "median_lifetime_ps": 5.2, "percent_of_heat_capacity_that_carries_half_the_heat": 0.64}, "frequency_below_which_heat_is_carried_cm-1": {"50%": 55, "90%": 272}, "percent_of_heat_by_frequency_cm-1": {"0 to 50": 46, "50 to 100": 25, "100 to 150": 8, "150 to 200": 6, "200 to 250": 4, "250 to 300": 2, "300 to 350": 5, "over 350": 3}, "percent_of_heat_by_branch": {"1": 24, "2": 21, "3": 22, "4": 3, "5": 5, "6": 2, "7 to 21": 23}, "modes_that_carry_the_most_heat": [{"branch": 1, "at": "q = (1/15, 0, 0)", "equivalent_wavevectors": 4, "frequency_cm-1": 16, "speed_km_per_s": 3.4, "lifetime_ps": 82, "percent_of_heat": 4.6}, {"branch": 3, "at": "q = (1/15, 0, 1/5)", "equivalent_wavevectors": 8, "frequency_cm-1": 37, "speed_km_per_s": 5.7, "lifetime_ps": 14, "percent_of_heat": 3.6}, {"branch": 3, "at": "q = (1/15, 0, 0)", "equivalent_wavevectors": 4, "frequency_cm-1": 30, "speed_km_per_s": 6.0, "lifetime_ps": 20, "percent_of_heat": 3.5}, {"branch": 2, "at": "q = (0, 0, 1/5)", "equivalent_wavevectors": 2, "frequency_cm-1": 14, "speed_km_per_s": 3.3, "lifetime_ps": 140, "percent_of_heat": 2.9}, {"branch": 1, "at": "q = (0, 0, 1/5)", "equivalent_wavevectors": 2, "frequency_cm-1": 14, "speed_km_per_s": 3.3, "lifetime_ps": 140, "percent_of_heat": 2.9}, {"branch": 3, "at": "q = (1/15, 1/15, 1/5)", "equivalent_wavevectors": 8, "frequency_cm-1": 47, "speed_km_per_s": 5.4, "lifetime_ps": 12, "percent_of_heat": 2.5}, {"branch": 1, "at": "q = (1/15, 0, 1/5)", "equivalent_wavevectors": 8, "frequency_cm-1": 23, "speed_km_per_s": 3.5, "lifetime_ps": 20, "percent_of_heat": 1.9}, {"branch": 2, "at": "q = (1/15, 0, 1/5)", "equivalent_wavevectors": 8, "frequency_cm-1": 24, "speed_km_per_s": 3.6, "lifetime_ps": 18, "percent_of_heat": 1.9}], "heat_capacity_weighted_anharmonic_linewidth_percent_of_frequency": 6.4, "cubic_forces_at_classical_thermal_displacements_percent_of_harmonic": 21, "four_phonon_percent_of_heat_carrying_phonons_scattering": 15, "tunnelling_percent_of_conductivity": 13}, "structure": {"cell": {"a": 4.56, "c": 15.808}, "sites": [["Sr", "4e", 0, 0, 0.1716], ["Ca", "4c", 0, 0.5, 0], ["P", "4e", 0, 0, 0.369], ["O", "2a", 0, 0, 0]], "relaxed_in": "r²SCAN", "starting_structure": "a calculated one, made by putting other elements into a structure from the Materials Project or the Crystallography Open Database and relaxing it with the learned potential PET-OMat"}, "ground_state": {"method": "r²SCAN", "program": "dft", "energy_above_hull_meV_per_atom": 0, "magnetic_order": "none"}, "notes_on_the_results": {"notes": ["The conductivity would be 18% higher without four-phonon scattering, and 1% lower in the relaxation-time approximation.", "Our own correction for the longest sound waves, which phono3py's mesh samples poorly, gives 11% of the conductivity.", "Tunnelling isn't calculated again for the mean values without four-phonon scattering, with one isotope of each element and in grains, but is held at 0.27 W/(m K).", "By the fitted force constants, the lowest optical mode at Γ is 99 cm⁻¹, moving the atoms mostly perpendicular to c, with 97% of its kinetic energy on Sr; and the lowest mode of the waves that double the cell, at q = (1/2, 1/2, 0), is 52 cm⁻¹, moving the atoms mostly perpendicular to c, with 100% of its kinetic energy on Ca.", "At 600 K its phonons are strongly damped. Heat then also shifts their frequencies, which is left out, and can change the value by a third or more.", "A separate calculation of its harmonic spectrum, by frozen waves, found no imaginary mode at its own wavevectors."]}, "run_times": {"this_property": ["Drawing of randomly displaced supercells: 1 s on 4 vCPUs (AMD EPYC).", "r²SCAN single point, 94 runs: from 14 s (21 atoms, 12 k-points) to 31 s (35 atoms, 8 k-points) on 4 vCPUs (AMD EPYC), summing to 36 min.", "r²SCAN single point, 8 runs: from 8 s (21 atoms, 36 k-points) to 24 s (35 atoms, 3×3×3 k-mesh) on 16 vCPUs, summing to 1.8 min.", "r²SCAN DFPT permittivity and Born charges with their ground state (7 atoms, 100 k-points, further k-points of its own for the field's response): 36 s on 4 vCPUs (AMD EPYC).", "phono3py and FourPhonon, phonon Boltzmann transport with three-phonon scattering and randomly sampled four-phonon processes, after a fit of force constants to given forces (7 atoms, 2,250 three-phonon q-points): 3.4 min on 16 vCPUs (Intel Xeon).", "Together these used 3.8 vCPU-hours."]}}